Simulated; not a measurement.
{"formula": "BaAgAsTe3", "space_group": "P2_1/m", "property": "spin–orbit splittings at the band edges", "method": {"name": "r²SCAN with spin–orbit coupling", "program": "dft", "known_error": "In our tests on 11 semiconductors with no atom heavier than tellurium, r²SCAN's split-off energies were typically 5% under the measured ones (in Carrier and Wei, arXiv:cond-mat/0403409), while its gaps are usually too narrow, and its spin splittings have had only one test against measurement (Sakano et al., arXiv:1205.3005)."}, "notes": ["The bands, and so the gap, were made self-consistent with spin–orbit coupling, with no atom moved.", "The crystal has an inversion, which with time reversal keeps every level twofold, so no band's spins are split.", "Coordinates of k are in the reciprocal axes of the conventional cell.", "The remaining notes are on the crystal's structure and ground state.", "r²SCAN+rVV10 puts Cu's and Ag's filled d levels too high, so such a compound's gap is typically 0.6 to 1.1 eV too narrow, and can close."], "caution": "Some of these results are doubtful; see the notes after them.", "structure": {"cell": {"a": 8.475, "b": 4.437, "c": 10.181, "beta": 106.82}, "sites": [["Ag", "2e", 0.0761, 0.25, 0.0918], ["Ba", "2e", 0.225, 0.25, 0.7827], ["As", "2e", 0.6803, 0.25, 0.6315], ["Te", "2e", 0.1023, 0.25, 0.3832], ["Te", "2e", 0.5459, 0.25, 0.3562], ["Te", "2e", 0.7265, 0.25, 0.95]], "relaxed_in": "r²SCAN+rVV10", "starting_structure": "a calculated one from the Alexandria database"}, "values": {"r²SCAN_gap_without_the_coupling_eV": 0.32, "r²SCAN_gap_with_the_coupling_eV": 0.25, "valence_top_at": "Γ", "conduction_bottom_at": "zone-boundary point k = (0.5, 0, 0)", "valence_spin_splitting_meV": 0, "valence_spin_splitting_coefficient_α_eV_Å": 0, "conduction_spin_splitting_meV": 0, "conduction_spin_splitting_coefficient_α_eV_Å": 0}, "ground_state": {"method": "r²SCAN+rVV10", "program": "dft", "energy_above_hull_meV_per_atom": 66, "magnetic_order": "none"}, "notes_on_the_results": {"notes": ["In so narrow a gap the coupling may have inverted the bands, which this calculation doesn't check.", "Without the coupling, neither edge is a threefold level that lies clear of the other bands, so no split-off energy is given."]}, "run_times": {"this_property": ["r²SCAN single point, 2 runs (12 atoms): 11 s (30 k-points) and 26 s (120 k-points) on 4 vCPUs (AMD EPYC).", "r²SCAN single point with band energies (12 atoms, 60 k-points, bands at 112 k-points): 19 s on 16 vCPUs (AMD EPYC).", "r²SCAN single point with band energies (12 atoms, 60 k-points, bands at 28 k-points): 26 s on 4 vCPUs (AMD EPYC).", "r²SCAN+SOC single point with band energies (12 atoms, 48 k-points, with a search for the band edges over many further k-points): 25 s on 16 vCPUs (AMD EPYC).", "Together these used 16 vCPU-minutes."]}}